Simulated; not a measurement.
{"material": "amorphous Sb₃₅Ge₂₆Se₃₉", "nominal_atomic_percent": {"Ge": 26.0, "Sb": 35.0, "Se": 39.0}, "how_its_cells_were_made": "A learned potential (a NEP) cooled 6 melts of about 100 atoms (starting temperature 1200 K) at 0.7 K/ps, under 0.3 GPa, and another, PET-MAD, annealed them. VASP, in r²SCAN+rVV10 without spin, then relaxed each glass's atoms and volume at 0 K. The melts were cooled under a load, which was chosen to bring six trial glasses near their measured densities. So fast a quench leaves more disorder than a real glass has, and the composition may really crystallise or unmix.", "cell": "Number 3 of 6. One cell's values scatter about the glass's.", "atoms_in_the_cell": {"Ge": 25, "Sb": 34, "Se": 38}, "structure": {"method": "A learned potential's quench, last relaxed in r²SCAN+rVV10 by our DFT code.", "cubic_cell_side_angstrom": 14.179, "positions_angstrom": {"Ge": [[13.63, 4.43, 4.1], [1.72, 2.67, 2.0], [9.03, 12.65, 13.09], [4.65, 12.77, 7.46], [10.87, 13.61, 10.0], [5.36, 6.35, 5.78], [5.08, 3.53, 1.53], [10.05, 2.63, 1.14], [6.64, 4.96, 8.99], [8.22, 11.78, 7.91], [5.81, 6.99, 10.18], [10.61, 12.73, 0.83], [9.27, 9.06, 14.08], [13.76, 6.44, 10.99], [6.75, 11.85, 13.6], [6.84, 5.46, 4.0], [0.36, 13.87, 10.23], [13.18, 1.31, 13.4], [9.9, 5.26, 5.33], [2.27, 12.57, 11.1], [1.79, 6.0, 6.46], [1.94, 9.24, 12.76], [2.62, 14.16, 5.31], [9.15, 10.14, 9.55], [14.09, 2.14, 6.65]], "Sb": [[12.68, 11.9, 4.63], [7.61, 8.67, 11.12], [6.67, 1.59, 8.2], [11.49, 8.74, 1.45], [0.91, 2.27, 9.95], [9.14, 4.98, 8.07], [10.3, 10.6, 12.0], [11.98, 0.81, 1.59], [11.22, 5.76, 0.13], [4.94, 10.6, 4.03], [14.17, 12.2, 2.21], [4.9, 13.83, 13.96], [8.83, 0.56, 11.51], [10.31, 13.62, 4.66], [2.91, 5.64, 8.88], [9.43, 2.19, 7.4], [12.75, 3.12, 11.44], [13.58, 7.22, 6.69], [6.94, 9.78, 1.13], [12.6, 11.04, 0.14], [5.55, 10.59, 11.52], [3.77, 0.41, 2.93], [10.46, 6.87, 10.17], [4.2, 0.22, 11.2], [6.95, 13.36, 9.77], [0.05, 10.42, 8.96], [7.42, 7.81, 6.82], [9.19, 11.61, 2.88], [1.4, 9.73, 2.72], [6.55, 2.08, 13.9], [10.91, 9.66, 4.08], [4.63, 8.67, 13.5], [6.23, 13.1, 3.44], [2.68, 2.51, 12.19]], "Se": [[6.58, 13.68, 5.91], [13.75, 3.9, 1.81], [1.38, 1.09, 14.0], [2.98, 4.46, 0.95], [10.03, 3.51, 13.11], [8.14, 3.6, 4.74], [12.41, 5.33, 9.32], [12.35, 8.08, 11.88], [2.61, 10.89, 9.48], [10.33, 12.26, 6.89], [6.32, 3.07, 10.36], [4.29, 7.83, 8.55], [0.49, 9.59, 6.52], [3.26, 0.73, 7.47], [10.7, 8.75, 8.33], [3.27, 7.21, 5.0], [8.94, 6.77, 13.52], [4.96, 2.57, 3.73], [4.73, 6.35, 12.21], [8.08, 1.34, 1.64], [12.74, 13.54, 11.89], [12.11, 3.12, 5.35], [8.42, 7.33, 4.39], [11.49, 1.57, 8.9], [1.91, 11.66, 13.26], [13.26, 6.78, 4.1], [3.52, 11.0, 1.89], [1.53, 3.88, 5.28], [3.1, 11.73, 5.69], [1.29, 7.53, 9.86], [0.34, 0.51, 4.83], [6.43, 5.52, 1.69], [10.29, 4.69, 2.36], [0.89, 8.35, 0.61], [13.73, 12.9, 8.22], [0.22, 4.87, 12.63], [6.69, 10.32, 6.63], [5.03, 4.43, 7.2]]}}, "density": {"method": "The volume that VASP's r²SCAN+rVV10 gave after the learned potential's quench.", "known_error": "It was about 4% under the measured density in 32 chalcogenide glasses and films.", "g_per_cm3": 5.22}, "thermal_conductivity": {"method": "Calculated by the harmonic theory of Allen and Feldman, in r²SCAN+rVV10 without spin, by our plane-wave PAW DFT code. That relaxed the cell's atoms again at its volume, to 0.003 eV/Å, and found its force constants by perturbation theory, at 300 eV and Γ. They were interpolated to 4×4×4 wavevectors, with the long-ranged forces of the Born charges. A mode's diffusivity sums its couplings to the others by the heat flux, and we gave that sum's delta function a Gaussian's standard deviation of 0.39 meV, which is four spacings of the lower half of the modes. The modes have Bose–Einstein statistics, and the structure is frozen at every temperature. Anharmonicity, the long free paths of sound waves, any electrons' heat and a film's interfaces are left out.", "known_error": "It usually reads low, and it failed its check on changes. For about 35 chalcogenide glasses and films at room temperature, it gave a median of about 0.75 of the measured value, and 0.6 to 1.15 for eight in ten. Most bulk selenides read about 0.7, as did Ge₂Sb₂Te₅, the best-measured film, while one laboratory's films and two Te-rich glasses mostly read high. It followed the changes among bulk Ge–Ga–Se glasses, but among like tellurides it did worse than assuming none. Other temperatures are unchecked, and many such glasses soften or crystallise below 600 K.", "at_300_k_w_per_m_k": 0.153, "along_x_y_and_z_at_300_k_w_per_m_k": [0.169, 0.148, 0.142], "by_temperature_w_per_m_k": {"100 K": 0.14, "150 K": 0.148, "200 K": 0.151, "250 K": 0.152, "300 K": 0.153, "400 K": 0.154, "500 K": 0.154, "600 K": 0.154}}, "dielectric_response": {"method": "Perturbation theory in r²SCAN+rVV10 by our DFT code, on one shifted k-point, with the ions' part from the harmonic modes at Γ. One soft mode can dominate that part in a cell.", "known_error": "These weren't checked against measurements, and defect levels in a quenched cell's gap can inflate them. In 99 chalcogenide cells the electronic constant was a median 6% above that of a method in VASP, and the static one 9%. In this cell, the program warned that the k-points may be too few for this response.", "electronic_dielectric_constant": 15.3, "static_dielectric_constant": 24.3, "mean_born_charges_e": {"Ge": 1.88, "Sb": 0.93, "Se": -2.07}}, "run_times": ["r²SCAN+rVV10 relaxation, perturbation theory with a field and Allen–Feldman sums in our DFT code (97 atoms): 1,062 s on 16 vCPUs (AMD EPYC)."]}